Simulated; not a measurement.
{"formula": "Cs2PdBr3F", "space_group": "Amm2", "property": "Bader charges", "method": {"name": "r²SCAN+rVV10, with Bader's analysis of the density", "program": "our DFT code", "known_error": "In our tests on over 100 crystals, our DFT code's and VASP's mean charges of an element differed by 0.01 e in the median, and by about 0.3 e at most, in perchlorates, where our DFT code's match a calculation with all the electrons."}, "notes": ["A Bader charge is not an oxidation state: in a salt it's usually smaller, and in an alloy it also counts how the atoms share the space.", "Our own script averages the atoms' charges, and gives any maximum of the density on a bond between two like atoms of a non-metal or metalloid to those atoms.", "The remaining notes are on the crystal's structure and ground state.", "In our tests on compounds of Rh, Ir, Pd, Pt or Au with oxygen or a halogen, the gap in r²SCAN+rVV10 was typically 30 to 50% narrower than HSE06's, which may itself be too wide."], "structure": {"cell": {"a": 4.457, "b": 9.48, "c": 11.312}, "sites": [["Cs", "4d", 0, 0.2067, 0], ["Pd", "2b", 0.5, 0, 0.2479], ["Br", "2b", 0.5, 0, 0.4604], ["Br", "4e", 0.5, 0.2593, 0.2454], ["F", "2b", 0.5, 0, 0.0679]], "relaxed_in": "r²SCAN+rVV10", "starting_structure": "a calculated one, made by putting other elements into a structure from the Materials Project or the Crystallography Open Database and relaxing it with the learned potential PET-OMat"}, "values": {"mean_charges_e": {"Cs": 0.86, "Pd": 0.57, "Br": -0.51, "F": -0.75}, "mean_basin_volumes_Å3": {"Cs": 36.3, "Pd": 23.5, "Br": 38.0, "F": 15.9}}, "ground_state": {"method": "r²SCAN+rVV10", "program": "our DFT code", "energy_above_hull_meV_per_atom": 23, "magnetic_order": "none"}, "notes_on_the_results": {"notes": ["The basins leave out 5% of the cell, where the density is under 0.001 electrons per bohr³."]}, "run_times": {"this_property": ["Our DFT code, r²SCAN+rVV10 single point with Bader charges (7 atoms, 168 k-points): 49 s on 4 vCPUs (Intel Xeon)."]}}